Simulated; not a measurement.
{"formula": "Ag3GeS4", "space_group": "Pmn2_1", "property": "band gap", "method": {"name": "HSE06, without phonons or spin–orbit coupling", "program": "dft", "known_error": "In our tests HSE06 closed several narrow gaps, of up to 0.3 eV, and an optical one of 0.75 eV. A zero can also be false where the real crystal has a lower symmetry."}, "notes": ["The calculation keeps the crystal's symmetry, so it could miss a gap that needs orbitals or charges to order, or atoms to pair."], "structure": {"cell": {"a": 7.764, "b": 6.91, "c": 6.655}, "sites": [["Ag", "2a", 0, 0.1437, 0], ["Ag", "4b", 0.2438, 0.3231, 0.4924], ["Ge", "2a", 0, 0.8204, 0.5053], ["S", "2a", 0, 0.1237, 0.623], ["S", "2a", 0, 0.8178, 0.17], ["S", "4b", 0.2357, 0.6704, 0.6157]], "relaxed_in": "r²SCAN", "starting_structure": "a calculated one from the Alexandria database"}, "values": {"band_gap_eV": 0.0}, "ground_state": {"method": "r²SCAN", "program": "dft", "energy_above_hull_meV_per_atom": 33, "band_gap_eV": 0.0, "magnetic_order": "none"}, "run_times": {"this_property": ["HSE06 single point with band energies (16 atoms, 54 k-points, bands at 9 k-points): 2.1 min on 16 vCPUs (Intel Xeon).", "HSE06 single point (16 atoms, 54 k-points): 60 s on 16 vCPUs (Intel Xeon).", "Together these used 50 vCPU-minutes."]}}